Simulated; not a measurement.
{"fragment": "CuI", "formula": "CuI", "covered_by": "CH3CH(CH2)CH3*, 5 in the cell, or 3.4 a nm²", "abbreviations": {"CH3CH(CH2)CH3": "isobutyl, C4H9"}, "face": "θ-CuAl₂(001)", "about": "Part of a network of reactions for the thermal atomic layer deposition of CuAl2 on itself. The slab was cut from the crystal at rev-vdW-DF2's lattice (a = 6.044, c = 4.870 Å), and is 7.1 Å thick, with its lowest 55% of atoms held and Al outermost. In rev-vdW-DF2 it had the lowest surface energy of 29 endings of 9 low-index faces that aren't polar, each in its smallest cell, at chemical potentials midway between those of the film's equilibria with its two neighbouring solids. In rev-vdW-DF2's tests of this slab with Cl, CO and an adatom, a finer k-mesh than the energies' moved an energy of adsorption by up to 0.07 eV (5.8%), a wider cell (where the site was the same) by 0.02 eV (1.8%), and more held layers by 0.10 eV (8.0%), where the percentages are of those energies' mean size. The film is taken to be this form of the crystal, though it may grow in another, or be amorphous.", "method": "Plane-wave PAW DFT in our DFT code. rev-vdW-DF2 made the structures and vibrations, from starts that learned potentials proposed, and r²SCAN+rVV10, optB88-vdW and RPBE are single points on those structures. optB88-vdW is close kin to rev-vdW-DF2, so their agreement shows little. RPBE has no dispersion, so it binds large fragments too weakly, to the slab and to each other. A star marks what is adsorbed. Energies are electronic, with no zero-point energy unless they say so. PET-MAD ran with D3 dispersion. The slab is Al64Cu24, with its lowest 48 atoms held, in a cell of 1.46 nm² by 27.5 Å, with a dipole correction. Its k-mesh is 3×3 for structures and 3×3 for energies, which are extrapolated from a Gaussian smearing of 0.2 eV. Each energy had a search for lower electronic states. rev-vdW-DF2's also tested for a magnet, and the other methods have spin only where it found one. In a bond or a structure the slab's atoms are marked (s) and the layer's (l), and z is from the slab's highest atom under the layer alone. Atoms count as bonded within 1.22 times the sum of their covalent radii plus 0.1 Å, and hollows of different stacking aren't told apart. Wavenumbers are with the slab held still, so by the reduced mass the stretch of a bond to one of its atoms is too low, by up to about half where that atom is much the lighter. The layer is held still too, so the stretch of a heavy atom's bond to one of its light atoms can be several times too low. The layer's copies are spectators, and whatever the equation names is added to them. Every structure has that same count, which stay whole on the slab but are arranged anew, and its energy is taken against the layer alone, as its own search arranged it, which needn't be the lowest way. What is added can squeeze the spectators into the rest of a small cell, which can cost more than on a wide face at this coverage. Only a metal atom that is added, bare or in a complex, may bond to spectators, and not if one of its ligands is their like. Any other bond to one counts as another species, and so as another step. Whether such a layer would form, or last at a process's temperature, isn't tested here.", "the_layer_alone_in_rev-vdW-DF2": {"copies_by_their_bonds": {"C to 1 Al": 5}, "it_rebuilds_the_face": "It moves atoms of the slab by up to about 1.0 Å."}, "known_errors": ["Against 9 binding energies of H, O and small molecules on Ru, Rh and Ir, derived from measurements, the mean absolute error was 0.33 eV (29% of the mean size) in rev-vdW-DF2, 0.49 (43%) in r²SCAN+rVV10, 0.33 (29%) in optB88-vdW and 0.29 (25%) in RPBE. In rev-vdW-DF2, all of them were too strong. RPBE's error is mostly that of NH₃ and two alkanes, which it binds too weakly or not at all. In rev-vdW-DF2, 7 differences between them of over 0.2 eV (0.61 on average) were 25% off, and 100% had the right sign. So rev-vdW-DF2 missed our pass mark (0.2 eV and 25%, with differences under 50% off and 85% right in sign). Trends between faces are barely tested. No measured case had a halogen, a precursor or a large ligand, or was on Mo or a compound.", "In all 26 whole reactions that were checked against tabulated enthalpies (of metal halides, carbonyls and RuO₄), all four methods put the way from the gaseous precursor to the film too far uphill, by a mean 1.6 to 1.9 eV a molecule (47% to 57% of the mean size). Their spread doesn't show this error, and how it's shared among the steps is unknown.", "That check is of clean faces. Among spectators only two values were checked, water's binding among O on Ru and CO's barrier to burning among O on Rh (with 0.44 of a layer, against the measured 0.5), and the mean absolute error was 0.18 eV (20% of the mean size) in rev-vdW-DF2, 0.33 (37%) in r²SCAN+rVV10, 0.18 (21%) in optB88-vdW and 0.27 (30%) in RPBE. These are too few for a pass.", "A lower arrangement may exist. A fragment that is no step's reactant has seldom had such a start.", "Of 161 random states and tops on covered faces, a search twice as long from another seed found one lower by over 0.1 eV for 29 (18%), by 1.12 eV at most, and only a higher one for 25. It found one for 1 of the 2 that had none.", "In 14 random cases with no spin in the narrower cells, VASP's r²SCAN+rVV10 gave the saddles' heights over their two ends within 0.008 eV of this program's on average (1.0% of their mean size), and 0.04 eV at worst."], "search": "The learned potential PET-MAD relaxed 112 starts, and then 64 changes to the lowest. The starts brought the free molecule down onto the layer or into a hole in it, or took its poses from the clean face, so a lower form may lie behind a barrier. Some were set aside, as it broke up (1 start). Another learned potential relaxed the lowest again. DFT relaxed 6 of the proposed structures.", "reaction": "CuI(g) → CuI*", "its_energy_eV": {"covered": {"rev-vdW-DF2": -3.25, "r²SCAN+rVV10": -3.66, "optB88-vdW": -3.28, "RPBE": -2.11, "range": "1.55 eV, 50% of their mean size (0.41 eV without RPBE)", "signs": "agree"}, "clean": {"rev-vdW-DF2": -3.19, "r²SCAN+rVV10": -3.51, "optB88-vdW": -3.18, "RPBE": -2.55}}, "rise_from_the_clean_face_eV": {"rev-vdW-DF2": -0.06, "r²SCAN+rVV10": -0.15, "optB88-vdW": -0.1, "RPBE": 0.44, "range": "0.59 eV, 315% of their mean size (0.09 eV without RPBE)", "signs": "differ, but only by RPBE's"}, "entrance": "PET-MAD pressed the molecule through the layer onto the slab and lifted it off in several ways, and DFT relaxed only the highest point of the lowest one or two, with the height of its centre held and springs that keep its bonds from stretching far, which can raise it. A point whose layer then moved by over 0.8 Å is passed over, so the easiest way in may be lower. It lay 6.3 Å from the slab, and at -0.68 eV against the free molecule in rev-vdW-DF2. So no clear barrier over the gas was seen, but the potential may hide one further in. The layer moved by up to 0.6 Å in that relaxation, so a point further in may lie higher.", "in_rev-vdW-DF2": {"bonded": "Cu to 4 Al and 1 Cu", "bonded_on_the_clean_face": "Cu to 4 Al and 1 Cu; I to 1 Al", "bonds_to_the_slab_Å": {"Cu1–Cu(s)": [2.35], "Cu1–Al(s)": [2.54, 2.56, 2.67, 2.68]}, "own_bonds_Å": {"Cu1–I2": 2.44}, "bader_charge_e": -0.85, "bader_charges_e": {"Cu1": -0.47, "I2": -0.38}, "work_function_eV": {"the_layer_alone": 4.15, "with_it": 4.54}, "wavenumbers_cm-1": "24 38 72 88 114 261", "to_the_nearest_spectators_Å": ["I2–H(l) 3.12", "I2–H(l) 3.25", "I2–H(l) 3.28"], "structure_Å": "Cu1 0.00 0.00 0.73; I2 -0.36 -0.31 3.12; Cu(s) 0.03 0.00 -1.62; Al(s) 1.04 2.04 -0.42; Al(s) 2.22 -0.78 -0.55; Al(s) -2.20 0.75 -0.58; Al(s) -0.83 -2.05 -0.52; H(l) -3.34 -0.81 2.33; H(l) -0.63 -3.34 4.26; H(l) 2.28 1.45 2.30"}, "notes_on_the_results": {"doubts": ["CuI*, with the layer, moves an atom of the slab by about 0.89 Å, so it doesn't simply lie on the face as that was cut."]}, "run_times": ["a search for a fragment's layers with the learned potential PET-MAD (218 atoms): 6,334 s on 16 vCPUs (AMD EPYC).", "anneals by molecular dynamics, and relaxations with a learned potential, and not DFT (153 atoms): 160 s on one shared H100.", "relaxations with a learned potential, and not DFT, 2 runs (153 to 155 atoms): 1 to 2 s each on one shared H100.", "rev-vdW-DF2 relaxation of a slab in our DFT code, 5 runs (153 atoms): 159 to 558 s each on 16 vCPUs (AMD EPYC, Intel Xeon).", "rev-vdW-DF2 single point on a slab in our DFT code, with a search for lower electronic states, 6 runs (153 to 155 atoms): 76 to 750 s each on 16 vCPUs (AMD EPYC, Intel Xeon).", "a search for a fragment's poses with the learned potential PET-MAD (90 atoms): 258 s on 16 vCPUs (AMD EPYC).", "a search for a fragment's poses among spectators with the learned potential PET-MAD (155 atoms): 3,658 s on 16 vCPUs (AMD EPYC).", "rev-vdW-DF2 relaxation of a slab in our DFT code, 6 runs (155 atoms): 167 to 472 s each on 32 vCPUs (AMD EPYC, Intel Xeon).", "r²SCAN+rVV10 single point on a slab in our DFT code, with a search for lower electronic states, 4 runs (153 to 155 atoms): 271 to 875 s each on 16 vCPUs (AMD EPYC, Intel Xeon).", "optB88-vdW single point on a slab in our DFT code, with a search for lower electronic states, 4 runs (153 to 155 atoms): 86 to 235 s each on 16 vCPUs (AMD EPYC, Intel Xeon).", "RPBE single point on a slab in our DFT code, with a search for lower electronic states, 4 runs (153 to 155 atoms): 57 to 143 s each on 16 vCPUs (AMD EPYC, Intel Xeon).", "rev-vdW-DF2 force constants of an adsorbate by finite differences in our DFT code (155 atoms): 379 s on 16 vCPUs (Intel Xeon).", "rev-vdW-DF2 relaxation with a molecule's height held in our DFT code, with the learned potential PET-MAD choosing the steps, 2 runs (155 atoms): 186 to 324 s each on 32 vCPUs (AMD EPYC, Intel Xeon)."]}